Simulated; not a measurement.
{"formula": "AlN", "space_group": "F-43m", "property": "relaxed structure and ground state", "method": {"name": "MS2", "program": "VASP 6.6.1", "in_general": "The crystal is relaxed with density functional theory in VASP, a plane-wave PAW code, using MS2, a meta-GGA functional, with spin. DFT starts from a learned potential's guess (PET-MAD or PET-OMat) where that lies near the starting structure, and from the starting structure too where the guess goes far. A few collinear magnetic orders are tried wherever a moment survives, and the relaxation keeps the starting symmetry unless such an order lowers it. All this is at 0 K, for perfectly ordered crystals, without zero-point energy, spin–orbit coupling, a Hubbard U or long-range dispersion forces. VASP gives the energies, forces and stresses, and our own optimiser moves the atoms and the cell, with the stress corrected for the finite cutoff. In our tests, runs on one structure settled in states up to 0.17 eV per atom apart, and volumes were up to 8% too small."}, "values": {"volume_Å3_per_atom": 10.39, "density_g_per_cm3": 3.28, "formation_energy_eV_per_atom": -1.501, "band_gap_eV": 3.65, "least_direct_gap_eV": 4.61, "magnetic_order": "none"}, "structure": {"cell": {"a": 4.364}, "sites": [["Al", "4a", 0, 0, 0], ["N", "4c", 0.25, 0.25, 0.25]], "relaxed_in": "MS2", "starting_structure": "a calculated one from the Materials Cloud three-dimensional crystals database, as copied in the data set Massive Atomic Diversity", "before_relaxation": {"space_group": "F-43m", "cell": {"a": 4.378}, "sites": [["Al", "4a", 0, 0, 0], ["N", "4c", 0.25, 0.25, 0.25]]}}, "notes_on_the_results": {"notes": ["Relaxed AlN: space group F-43m, 2 atoms in the primitive cell, 10.39 Å³ per atom, 3.28 g/cm³", "Neighbours: Al has 4 N at 1.89 Å [AlN₄ tetrahedron]. N has 4 Al at 1.89 Å. The shortest Al–Al distance is 3.09 Å.", "Formation energy: −1.501 eV per atom, from fcc Al (space group Fm-3m) and N₂ molecules.", "Magnetism: no moments survive from a start with parallel spins.", "Band gap (MS2): 3.65 eV, indirect, from Γ to X. The least direct gap is 4.61 eV, at Γ."]}, "run_times": {"this_calculation": ["VASP, MS2 single point, 2 runs (2 atoms): 14 s (10×10×10 k-mesh) and 16 s (6×6×6 k-mesh, spin-polarised, light settings) on 4 vCPUs (AMD EPYC).", "The learned potential PET-OMat, finite-difference Hessian to precondition DFT's relaxation (2 atoms): 7 s on 4 vCPUs (AMD EPYC).", "VASP, MS2 relaxation (2 atoms, 6×6×6 k-mesh, 3 steps): 18 s on 4 vCPUs (AMD EPYC).", "VASP, MS2 single point with band energies (2 atoms, 432 k-points, bands at 120 k-points): 29 s on 4 vCPUs (Intel Xeon).", "Together these used 5.6 vCPU-minutes."]}}